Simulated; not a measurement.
{"material": "Fm-3m HfN(100) on Fm-3m HfC(100)", "family": "joints between two conductors", "design": {"substrate": "HfC", "film": "HfN", "fit": 1}, "method": "One abrupt interface between two stoichiometric slabs in vacuum, at 0 K, with the film strained to the substrate. Indices are on the axes of each space group's standard setting. Each crystal was relaxed beforehand in r²SCAN+rVV10 in VASP. The learned potential PET-MAD ranked its faces and endings, and with D3 chose the arrangement, and but for magnetic metals and some other magnets set the film's thinning and inner displacements and each slab's far face, which DFT holds as they are. r²SCAN+rVV10 in our DFT code (PAW, 480 eV, dipole correction) relaxed up to 6 Å on each side of the interface, and the same atoms of each slab alone, for up to three pairs of endings. The values are those of the pair with the highest work of separation less the cost of its two cuts, which is the potential's less what the bare slabs gain in DFT.", "check_against_measurements": {"summary": "The works were compared with published values for 30 pairs. The 6 pairs of solid elements, whose values rest on estimated surface energies, were 0.27 J/m² off (root mean square), but the 24 of a metal on a carbide, nitride or boride, mostly measured as liquid drops and then raised by 28% (the median by which the solid metals' calculated surface energies exceed their liquids' measured surface tensions), were 1.3 J/m² too high on average, and their differences hardly beat predicting none (1.15 against 1.26 J/m²). The work functions of 41 faces, nearly all of elements, were 0.31 eV off, and 0.11 eV too low on average. Works between other compounds, and the distance, are unchecked. About a fifth of the library was added after this comparison: most of its magnets, ordered alloys and semimetals, every crystal of over 24 atoms, and those with Pr, Nd or a noble gas.", "properties": {"work of separation": {"bar": "missed, with an error in a change of 1.18 J/m², against a bar of 0.45 and 1.44 for predicting no change", "least_change_taken_as_resolved": "1.45 J/m²"}, "contact potential": {"bar": "missed, with an error in a change of 0.41 eV, against a bar of 0.30 and 0.82 for predicting no change", "least_change_taken_as_resolved": "0.45 eV"}}}, "warnings": ["Nothing tests how far the two crystals would react in time, or whether this interface could be grown. Other faces, endings or oxygen contents can give very different values."], "substrate": {"formula": "HfC", "space_group": "Fm-3m", "lattice_lengths_A": [4.632, 4.632, 4.632], "face": "(100)", "cells_in_the_ending": 1, "outer_planes_before_relaxing": "HfC, HfC at 2.3 Å", "on_the_relaxed_bare_face": "each element's outermost atom lies at a depth of 0.0 Å for C and 0.1 Å for Hf", "bare_work_function_eV": 4.16}, "film": {"formula": "HfN", "space_group": "Fm-3m", "lattice_lengths_A": [4.514, 4.514, 4.514], "face": "(100)", "cells_in_the_ending": 1, "outer_planes_before_relaxing": "HfN, HfN at 2.3 Å", "on_the_relaxed_bare_face": "each element's outermost atom lies at a depth of 0.0 Å for N and 0.2 Å for Hf", "note": "The lattice lengths are the unstrained crystal's, and the bare levels the strained film's.", "bare_work_function_eV": 2.25}, "fit": "1 cell of HfN(100) on 1 of HfC(100), with [01-1] along [011], in 10.7 Å² and 22 atoms; the film is strained by +2.6% and +2.6% in the plane and −0.6% along its normal", "values": {"work_of_separation_J_per_m2": 4.56, "shortest_distance_across_A": 2.22, "contact_potential_eV": -1.9}, "standard_errors": {}, "definitions": {"work_of_separation_J_per_m2": "The energy to part the interface into two relaxed slabs, with the film still strained.", "shortest_distance_across_A": "The shortest distance between an atom of the substrate and one of the film.", "contact_potential_eV": "The film's work function less the substrate's, on the bare faces that join."}, "search": ["the learned potential PET-MAD, with D3's dispersion, relaxed 32 placings, and has a work of separation of 4.34 J/m² for this one", "HfC ends, before relaxing and in one cell of its face, in HfC, HfC at 2.3 Å", "HfN ends, before relaxing and in one cell of its face, in HfN, HfN at 2.3 Å"], "other_endings": [], "bonding": "shortest distance across 2.22 Å (Hf–C, the film's atom first); contacts within 1.17 times their covalent radii and 0.7 Å of both atoms' shortest: Hf–C 9.3 per nm² at 2.22 Å, N–Hf 9.3 per nm² at 2.34 Å", "structure": {"cell_A": [[3.275, 0.0, 0.0], [0.0, 3.275, 0.0], [0.0, 0.0, 35.84]], "symbols": "Hf C Hf C Hf C Hf C Hf C Hf N Hf N Hf N Hf N Hf N Hf N", "substrate_atoms": 10, "positions_from_the_learned_potential_A": [[3.27, 3.28, 6.6], [1.64, 1.63, 6.52], [1.64, 1.64, 8.86], [3.27, 3.27, 8.8], [0.0, 0.0, 11.13], [1.64, 1.64, 11.13], [1.64, 1.64, 13.43], [0.0, 3.27, 13.45], [0.0, 0.0, 15.7], [1.64, 1.64, 15.78], [0.01, 0.0, 29.14], [1.65, 1.64, 29.32], [1.64, 1.64, 27.01], [0.01, 0.0, 27.03], [0.0, 0.0, 24.77], [1.64, 1.64, 24.77], [1.64, 1.64, 22.54], [0.01, 0.0, 22.54], [0.0, 0.0, 20.32], [1.64, 1.64, 20.26], [1.64, 1.64, 17.98], [0.01, 0.0, 18.06]], "relaxed_positions_A": [[3.27, 3.28, 6.6], [1.64, 1.63, 6.52], [1.64, 1.64, 8.86], [3.27, 3.27, 8.8], [0.0, 0.0, 11.13], [1.64, 1.64, 11.13], [1.64, 1.64, 13.43], [0.0, 3.28, 13.47], [-0.0, 0.0, 15.72], [1.64, 1.64, 15.8], [0.01, 0.0, 29.13], [1.65, 1.64, 29.31], [1.64, 1.64, 26.99], [0.01, 0.0, 27.02], [0.0, 0.0, 24.76], [1.64, 1.64, 24.76], [1.64, 1.64, 22.53], [0.0, 0.0, 22.55], [0.0, 0.0, 20.33], [1.64, 1.64, 20.27], [1.64, 1.64, 18.02], [0.0, 0.0, 18.07]], "largest_force_eV_per_A": 0.028}, "run_times": ["structure search with the learned potential PET-MAD and D3 (22 atoms): 75 s on 16 vCPUs (AMD EPYC).", "r²SCAN+rVV10 relaxation of a slab in our DFT code, 3 runs (10 to 22 atoms): 25 to 75 s each on 16 vCPUs (AMD EPYC, Intel Xeon).", "r²SCAN+rVV10 single point of a slab in our DFT code, 3 runs (10 to 22 atoms): 15 to 46 s each on 16 vCPUs (AMD EPYC, Intel Xeon)."]}